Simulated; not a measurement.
{"formula": "Pd5Pt4Zn", "space_group": "Pmmm", "property": "orbital make-up of the electronic states", "method": {"name": "r²SCAN, with Löwdin's projections of the states", "program": "our DFT code", "known_error": "In our tests on 61 crystals, our DFT code and VASP agreed within 0.05 eV on a centre and 1 point on a share nine times in ten, but another choice of orbitals often changes a share by 10 to 60% of itself, and typically moves a centre by 0.1 eV, or by 0.3 for an early metal's d and 0.7 for a metal's p."}, "notes": ["Our DFT code projects the states on free atoms' orbitals, made orthogonal by Löwdin's method, and our own script averages over energy, so counts and shares are approximate.", "A shell's centre is the mean energy of the middle 80% of its filled states, over all its element's atoms, and its marks are the means around their 10% and 90% points. Its count includes its share of the bonds, so a formally empty shell has one too.", "In our tests against measurement (in arXiv:1505.05245 and arXiv:2007.11150), r²SCAN put the d states of Zn and Cd 1.6 to 3.2 eV too high.", "Energies are from the Fermi level, and states are counted down to −12 eV, or −17 for Zn 3d. A shell may have gaps between its marks, so its centre is a mean and needn't be a level. Weight in a distant band can pull a mark far out, and the centre too.", "Densities of states are of both spins, and are converged to about 5%, except beside narrow peaks and in dips. Those at the Fermi level are averaged over about 0.1 eV, so beside a steep edge they take in its tail.", "The rest of the states lies in shells that aren't named, such as most elements' outer s, or in no orbital, as between the atoms. Most metals' empty p shells aren't projected on, so their neighbours' counts and shares take in part of that weight.", "These states are calculated without spin–orbit coupling, which would split Pt 5d."], "caution": "The crystal's structure or ground state is in some doubt; see the notes after the results.", "values": {"filled_shells": {"Pd 4d": {"electrons_per_atom": 9.3, "centre_eV": -2.78, "lower_mark_eV": -5.2, "upper_mark_eV": -0.6}, "Pt 5d": {"electrons_per_atom": 9.0, "centre_eV": -3.08, "lower_mark_eV": -5.4, "upper_mark_eV": -0.5}, "Zn 3d": {"electrons_per_atom": 10.0, "centre_eV": -7.14, "lower_mark_eV": -7.4, "upper_mark_eV": -6.4}}, "states_at_the_fermi_level_per_eV_per_atom": 1.37, "mean_states_per_eV_per_atom_in_ranges_from_the_fermi_level": {"−1.5 to 0 eV": 1.42, "−0.3 to 0 eV": 1.6, "0 to 0.3 eV": 1.0, "0 to 1.5 eV": 0.46}, "shares_at_the_fermi_level_percent": {"Pt 5d": 48, "Pd 4d": 46, "the rest": 5}, "states_at_the_fermi_level_per_eV_per_atom_of_its_element": {"Pd 4d": 1.27, "Pt 5d": 1.65, "Zn 3d": 0.01}}, "structure": {"cell": {"a": 2.768, "b": 3.877, "c": 13.877}, "sites": [["Pd", "1a", 0, 0, 0], ["Pd", "2q", 0, 0, 0.2023], ["Pd", "2q", 0, 0, 0.4038], ["Pt", "2t", 0.5, 0.5, 0.1003], ["Pt", "2t", 0.5, 0.5, 0.3029], ["Zn", "1h", 0.5, 0.5, 0.5]], "relaxed_in": "r²SCAN", "starting_structure": "a calculated one from the Alexandria database"}, "ground_state": {"method": "r²SCAN", "program": "our DFT code", "energy_above_hull_meV_per_atom": 35, "magnetic_order": "ferromagnetic", "kind_of_order_is_decided_in_this_method": false}, "notes_on_the_results": {"notes": ["Within 1.5 eV of the Fermi level the density of states, per eV and atom and averaged over about 0.1 eV, is highest (1.64) at −0.20 eV. Within 1.5 eV of the Fermi level it is lowest (0.27) at +1.30 eV.", "The remaining notes are on the crystal's structure and ground state.", "The magnetic order is undecided, since the lowest states are too close to rank with confidence. DFT often gives a metal weak moments that the real one lacks, so this one's may not be real."]}, "run_times": {"this_property": ["Our DFT code, r²SCAN single point with density of states (10 atoms, 351 k-points, 2,040-point k-mesh for the density of states, spin-polarised): 61 s on 16 vCPUs (AMD EPYC)."]}}